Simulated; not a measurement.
{"material": "amorphous SiO₂/largely crystalline HfO₂ with an oxide layer of 50% Ba and 50% Tl", "family": "dipole layers between amorphous silica and largely crystalline hafnia", "design": {"dopant": "Tl", "codopant": "Ba", "share": 50}, "added_cations_1e14_per_cm2": {"Ba": 3.63, "Tl": 3.63}, "method": "Learned potentials made this structure. NEP89 quenched the two films, and PET-MAD relaxed them, and then, with every mass set to 25 u, melted the middle of the stack at 5000 K, held it at 3200 K for 4.5 ps, cooled it to 1400 K in 9 ps and then to 100 K, and relaxed it. r²SCAN at 500 eV (PAW, Γ point, dipole correction) then relaxed it for up to 12 steps, towards 0.12 eV/Å. Atoms tagged 0 stayed where the potentials put them, and those tagged 2 moved as one body. The undoped stacks' and crystalline oxides' values were calculated beforehand in the DFT code, with the same PAW files. A threshold shift is the vacuum step of a blank, which is the same stack with a layer of HfO₂, less this stack's.", "check_against_measurements": "This method missed its check: for six elements, differences between mean shifts were 0.32 V off, where 0.25 was allowed and predicting no change gives 0.44. That supports a large change's direction, and not its size. The other quantities are unchecked. No measured shift was compared for Ba. No measured shift was compared for Tl.", "limits": "There is no silicon channel, gate metal or fixed charge, and the layer was put at the interface by hand. The potentials have no explicit long-range electrostatics. PET-MAD's energies favour large dipoles more than r²SCAN's do, so it probably exaggerates differences between layers. The slab's free faces can set its gap. The melt's height is fixed by an assumed volume for each oxide, which the added thickness mostly repeats.", "note": "This is one small glass. Its step scatters from glass to glass by 0.6 to 1.2 V, depending on the layer, so only the mean of many is a prediction. A state's shares are as the DFT code divides it among the atoms, and another division would give other shares.", "zero_of_the_shifts": "The blank only adds HfO₂ to HfO₂, which should shift nothing, yet its vacuum step lies 0.26 ± 0.05 V from that of the stack with no layer, for an unknown cause. So the zero of these shifts is unsure by about that much, and those from the blank were mostly more negative than the measured ones.", "threshold_shift_of_all_cells_V": {"mean": -1.198, "standard_error": 0.087, "cells": 123, "mean_from_the_stack_with_no_layer": -0.944}, "r2SCAN": {"vacuum_step_hafnia_less_silica_eV": -0.554, "slab_gap_eV": 4.178, "highest_filled_state_shares": {"O": 0.89, "Si": 0.02, "Hf": 0.02, "Ba": 0.01, "Tl": 0.07}, "lowest_empty_state_shares": {"O": 0.42, "Si": 0.0, "Hf": 0.53, "Ba": 0.01, "Tl": 0.04}, "threshold_shift_V": -0.591, "largest_force_left_eV_per_angstrom": 0.099, "dopants": {"Ba": {"effective_coordination_number": 5.8, "oxygen_bond_angstrom": 2.727, "share_of_its_oxygens_on_Si": 0.52, "share_of_its_oxygens_on_Hf": 0.64}, "Tl": {"effective_coordination_number": 3.83, "oxygen_bond_angstrom": 2.655, "share_of_its_oxygens_on_Si": 0.67, "share_of_its_oxygens_on_Hf": 0.39}}, "Si_O_Si_bridges": 43, "oxygens_on_one_Si": 10, "O_O_bonds": 0}, "structure_from_the_learned_potentials": {"cell_angstrom": [10.5, 10.5, 29.0], "elements": "O O O O O O O O O Si O O Si Si O Si Si Si O O O O O O O Si O O O O O Si O O O O O O O O O O Si Si Si O Si O O O Si O O O Si Si O O Si Si Si O Si O Si Si O O Si O Si Si O Hf O O Hf Hf Hf O O Hf Hf O O O O Hf O O O O Hf Hf Hf Hf Hf O O O O Hf Hf O O O Hf O Hf O O O Hf Hf O O Hf O O Hf O Hf O O O Hf Hf O O O O O O Hf O O O O O O O O O O Ba Ba Tl Tl O Ba Ba O O Tl O O O Tl", "tags": "01101110110101000101001000100111001000011100110111111101000100000100111121112212122111121122111111222112222212221121222222121221111122122212111111111111111111", "positions_angstrom": [[2.528, 2.356, 7.594], [2.167, 8.208, 10.847], [7.622, 2.784, 9.436], [9.384, 2.866, 5.321], [2.466, 3.741, 12.046], [0.503, 6.615, 12.211], [8.975, 1.059, 12.869], [5.701, 1.542, 7.979], [3.241, 1.206, 11.671], [2.395, 8.696, 9.292], [9.777, 0.232, 5.591], [10.198, 8.16, 10.121], [1.121, 2.605, 8.368], [8.275, 3.875, 10.466], [4.651, 5.591, 5.051], [5.046, 5.304, 8.206], [5.757, 1.38, 6.366], [10.247, 9.653, 9.421], [10.267, 6.33, 7.407], [7.209, 4.552, 11.421], [6.161, 8.542, 7.709], [0.676, 4.146, 8.211], [5.398, 10.259, 12.244], [8.3, 8.687, 6.039], [2.06, 7.514, 8.192], [2.782, 2.344, 5.975], [0.831, 1.744, 12.436], [6.246, 7.569, 5.266], [6.214, 5.723, 7.174], [9.537, 0.147, 10.481], [1.339, 9.924, 9.101], [0.651, 8.006, 11.482], [2.756, 3.814, 5.287], [6.211, 10.37, 5.892], [5.472, 1.786, 10.54], [10.495, 1.789, 7.526], [9.468, 9.701, 8.045], [2.093, 6.323, 5.882], [4.251, 1.66, 5.753], [3.946, 9.085, 9.086], [1.462, 2.323, 9.93], [6.196, 8.528, 10.36], [6.706, 8.83, 6.212], [8.045, 3.649, 5.908], [4.845, 1.278, 11.946], [9.327, 9.579, 14.911], [3.29, 5.213, 5.87], [7.903, 9.304, 12.162], [9.464, 3.138, 11.277], [4.87, 6.631, 9.131], [2.038, 2.296, 11.495], [5.353, 3.995, 9.086], [5.809, 0.388, 17.604], [0.075, 9.253, 12.404], [1.117, 7.121, 6.921], [9.812, 8.211, 15.575], [1.428, 1.684, 5.326], [7.371, 4.934, 5.079], [9.78, 4.975, 8.173], [9.886, 2.468, 12.692], [6.162, 5.963, 5.568], [6.855, 2.518, 5.931], [9.676, 9.382, 6.475], [8.59, 4.231, 7.347], [10.389, 1.69, 5.895], [5.319, 8.206, 9.043], [3.717, 4.89, 7.4], [0.492, 8.458, 6.229], [6.299, 8.975, 11.916], [9.12, 5.076, 9.647], [6.036, 2.516, 9.238], [9.279, 10.189, 12.033], [3.565, 9.101, 23.949], [8.738, 1.07, 19.68], [4.428, 2.265, 19.352], [1.89, 5.867, 17.419], [1.816, 2.7, 23.518], [1.816, 7.949, 23.516], [1.458, 2.214, 19.913], [7.068, 6.66, 23.885], [6.382, 8.976, 15.571], [3.565, 5.285, 22.418], [5.316, 7.948, 23.517], [10.438, 5.409, 20.246], [0.835, 7.866, 19.22], [5.362, 4.87, 18.186], [8.855, 4.798, 17.698], [0.069, 0.036, 22.418], [1.99, 3.893, 19.166], [10.024, 2.685, 19.664], [0.064, 3.851, 23.942], [5.315, 9.416, 22.129], [1.859, 5.984, 19.436], [5.251, 0.39, 19.495], [5.491, 3.855, 19.807], [8.05, 6.17, 16.569], [6.927, 9.19, 17.506], [7.088, 5.263, 20.296], [0.067, 6.661, 23.885], [3.567, 1.411, 23.891], [1.816, 4.164, 22.127], [1.954, 9.53, 19.137], [5.338, 7.374, 14.93], [8.818, 9.419, 22.125], [1.818, 1.438, 21.937], [8.819, 6.69, 21.931], [8.816, 2.698, 23.511], [0.067, 9.103, 23.943], [2.664, 7.55, 16.701], [7.063, 3.849, 23.938], [5.313, 1.436, 21.931], [7.067, 1.409, 23.882], [8.797, 4.325, 19.586], [5.101, 6.84, 18.915], [5.316, 6.687, 21.933], [2.565, 9.446, 17.287], [5.314, 2.699, 23.512], [8.815, 4.168, 22.124], [8.822, 1.44, 21.929], [0.065, 5.284, 22.416], [1.818, 6.686, 21.933], [7.066, 0.033, 22.416], [0.014, 0.063, 20.277], [3.566, 3.852, 23.944], [7.027, 7.083, 18.029], [7.065, 5.285, 22.416], [3.566, 0.034, 22.422], [4.719, 7.306, 16.938], [3.371, 7.077, 14.81], [3.228, 7.576, 19.008], [3.868, 5.354, 20.249], [3.47, 10.3, 20.274], [1.819, 9.413, 22.125], [8.817, 7.951, 23.513], [7.08, 0.158, 20.372], [3.566, 6.66, 23.888], [0.066, 1.41, 23.888], [5.314, 4.166, 22.122], [5.731, 8.814, 19.154], [7.066, 9.101, 23.942], [6.643, 5.907, 15.151], [1.686, 1.013, 18.479], [7.39, 2.761, 19.545], [8.446, 10.417, 18.104], [9.005, 7.996, 19.789], [8.327, 6.382, 12.662], [3.349, 3.272, 17.165], [1.175, 0.25, 15.376], [0.918, 8.065, 15.661], [1.223, 5.267, 14.311], [7.15, 0.826, 14.775], [9.791, 3.468, 13.905], [9.351, 6.693, 14.992], [5.027, 4.468, 12.791], [5.947, 7.793, 12.945], [8.951, 8.019, 16.985], [5.35, 2.13, 13.199], [2.256, 5.368, 10.318]]}, "structure_after_r2SCAN": {"cell_angstrom": [10.5, 10.5, 29.0], "elements": "O O O O O O O O O Si O O Si Si O Si Si Si O O O O O O O Si O O O O O Si O O O O O O O O O O Si Si Si O Si O O O Si O O O Si Si O O Si Si Si O Si O Si Si O O Si O Si Si O Hf O O Hf Hf Hf O O Hf Hf O O O O Hf O O O O Hf Hf Hf Hf Hf O O O O Hf Hf O O O Hf O Hf O O O Hf Hf O O Hf O O Hf O Hf O O O Hf Hf O O O O O O Hf O O O O O O O O O O Ba Ba Tl Tl O Ba Ba O O Tl O O O Tl", "tags": "01101110110101000101001000100111001000011100110111111101000100000100111121112212122111121122111111222112222212221121222222121221111122122212111111111111111111", "positions_angstrom": [[2.528, 2.356, 7.594], [2.197, 8.18, 10.827], [7.637, 2.739, 9.397], [9.384, 2.866, 5.321], [2.462, 3.658, 12.049], [0.538, 6.521, 12.111], [8.95, 1.025, 12.849], [5.701, 1.542, 7.979], [3.238, 1.133, 11.62], [2.394, 8.697, 9.284], [9.777, 0.232, 5.591], [10.225, 8.103, 10.078], [1.121, 2.605, 8.368], [8.296, 3.806, 10.446], [4.651, 5.591, 5.051], [5.046, 5.304, 8.206], [5.757, 1.38, 6.366], [10.238, 9.623, 9.434], [10.267, 6.33, 7.407], [7.226, 4.438, 11.425], [6.161, 8.542, 7.709], [0.676, 4.146, 8.211], [5.442, 10.26, 12.237], [8.3, 8.687, 6.039], [2.06, 7.514, 8.192], [2.782, 2.344, 5.975], [0.826, 1.662, 12.409], [6.246, 7.569, 5.266], [6.214, 5.723, 7.174], [9.544, 0.071, 10.531], [1.33, 9.916, 9.101], [0.679, 7.945, 11.441], [2.756, 3.814, 5.287], [6.211, 10.37, 5.892], [5.472, 1.802, 10.543], [10.495, 1.789, 7.526], [9.468, 9.701, 8.045], [2.093, 6.323, 5.882], [4.251, 1.66, 5.753], [3.936, 9.101, 9.047], [1.462, 2.293, 9.916], [6.205, 8.57, 10.303], [6.706, 8.83, 6.212], [8.045, 3.649, 5.908], [4.831, 1.252, 11.925], [9.189, 9.465, 14.611], [3.29, 5.213, 5.87], [7.912, 9.229, 12.117], [9.505, 3.07, 11.218], [4.866, 6.637, 9.122], [2.031, 2.221, 11.481], [5.374, 3.996, 9.079], [6.042, 0.437, 17.379], [0.11, 9.158, 12.383], [1.117, 7.121, 6.921], [9.8, 8.181, 15.322], [1.428, 1.684, 5.326], [7.371, 4.934, 5.079], [9.78, 4.975, 8.173], [9.884, 2.396, 12.65], [6.162, 5.963, 5.568], [6.855, 2.518, 5.931], [9.676, 9.382, 6.475], [8.59, 4.231, 7.347], [10.389, 1.69, 5.895], [5.302, 8.216, 9.026], [3.717, 4.89, 7.4], [0.492, 8.458, 6.229], [6.314, 8.964, 11.869], [9.108, 5.05, 9.646], [6.044, 2.511, 9.236], [9.295, 10.107, 12.107], [3.754, 9.031, 23.699], [8.934, 1.004, 19.424], [4.586, 2.265, 19.124], [1.97, 5.842, 17.198], [2.005, 2.63, 23.269], [2.006, 7.88, 23.267], [1.698, 2.194, 19.665], [7.257, 6.59, 23.636], [6.347, 8.931, 15.421], [3.754, 5.216, 22.168], [5.505, 7.879, 23.268], [10.609, 5.343, 20.011], [0.917, 7.809, 18.94], [5.538, 4.838, 17.946], [8.961, 4.755, 17.487], [0.259, -0.034, 22.168], [2.171, 3.875, 18.896], [10.239, 2.611, 19.437], [0.253, 3.781, 23.692], [5.504, 9.346, 21.879], [1.981, 5.953, 19.221], [5.441, 0.387, 19.262], [5.687, 3.832, 19.572], [8.084, 6.102, 16.378], [7.08, 9.163, 17.267], [7.3, 5.19, 20.06], [0.256, 6.592, 23.635], [3.756, 1.341, 23.641], [2.006, 4.095, 21.877], [2.064, 9.476, 18.991], [5.341, 7.321, 14.774], [9.008, 9.35, 21.875], [2.007, 1.368, 21.687], [9.008, 6.621, 21.681], [9.005, 2.628, 23.262], [0.256, 9.033, 23.693], [2.644, 7.551, 16.458], [7.252, 3.779, 23.688], [5.502, 1.367, 21.681], [7.256, 1.34, 23.632], [8.988, 4.23, 19.363], [5.167, 6.836, 18.684], [5.505, 6.618, 21.684], [2.625, 9.422, 17.106], [5.504, 2.629, 23.262], [9.005, 4.098, 21.874], [9.011, 1.37, 21.679], [0.255, 5.215, 22.167], [2.008, 6.617, 21.684], [7.256, -0.037, 22.166], [0.205, -0.052, 20.03], [3.755, 3.782, 23.695], [7.094, 7.068, 17.824], [7.254, 5.215, 22.167], [3.755, -0.036, 22.173], [4.683, 7.185, 16.748], [3.365, 7.084, 14.592], [3.31, 7.59, 18.91], [4.047, 5.308, 19.997], [3.634, 10.316, 20.032], [2.008, 9.344, 21.875], [9.007, 7.882, 23.264], [7.284, 0.056, 20.112], [3.755, 6.59, 23.639], [0.256, 1.34, 23.639], [5.503, 4.096, 21.873], [5.792, 8.829, 18.853], [7.256, 9.031, 23.692], [6.658, 5.852, 14.988], [1.824, 0.984, 18.234], [7.574, 2.683, 19.306], [8.665, 10.405, 17.826], [9.103, 7.915, 19.552], [8.334, 6.374, 12.499], [3.591, 3.435, 16.927], [1.163, 0.419, 15.67], [0.902, 8.085, 15.465], [1.215, 5.171, 14.254], [7.044, 0.924, 14.746], [9.788, 3.422, 13.842], [9.394, 6.613, 14.816], [5.02, 4.449, 12.736], [5.919, 7.726, 12.804], [8.97, 7.986, 16.751], [5.28, 2.119, 13.186], [2.276, 5.315, 10.345]]}, "run_times": ["melt and quench of 2 cells with the learned potential PET-MAD, 64 runs (158 atoms): 1,939 to 5,186 s each on 4 vCPUs (AMD EPYC, Intel Xeon).", "r²SCAN relaxation, 123 runs (158 atoms): 122 to 1,612 s each on 16 vCPUs (AMD EPYC, Intel Xeon).", "HSE06 single point, 4 runs (158 atoms): 371 to 1,193 s each on 16 vCPUs (AMD EPYC, Intel Xeon)."]}